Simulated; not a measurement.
{"material": "HfN", "structure_type": "rock salt", "space_group": "Fm-3m (225)", "method": "Plane-wave PAW DFT, on a perfect, fully ordered crystal. r²SCAN, PBEsol and RPBE each relaxed it at 0 K within its space group, and searched its primitive cell for a lower electronic or magnetic state. Each keeps its own lattice. The main method is r²SCAN, whose lattice and moments any further method takes, with no such search. Spin–orbit coupling is left out unless it's named. The linearised Boltzmann equation was solved with harmonic phonons and their couplings from density-functional perturbation theory. It leaves out thermal expansion, anharmonicity, defects, and scattering by other electrons or by spins. A mean resistivity is that of the mean conductivity. A mean free path is the Fermi surface's ρλ over the resistivity, unless it's weighted by the current.", "lab_check": "This method missed its lab check. At room temperature the main method differed from the measured phonon-limited resistivities of 10 compounds by a factor of 1.6 on average (7 too low). Studies of one compound can differ by 70%. It differed from 16 less certain values, most of which include defects' resistance, by a factor of 1.9 on average (15 too low).", "conventional_cell_by_method": {"r²SCAN": {"a_A": 4.5253}, "PBEsol": {"a_A": 4.5019}, "RPBE": {"a_A": 4.5746}}, "primitive_cell_in_r²SCAN": {"vectors_A": [[0.0, 2.2627, 2.2627], [2.2627, 0.0, 2.2627], [2.2627, 2.2627, 0.0]], "fractional_sites": [["Hf", 0.0, 0.0, 0.0], ["N", 0.5, 0.5, 0.5]]}, "doubts": ["Some of these results are doubtful; see the notes after them."], "by_method": {"r²SCAN": {"resistivity_uohm_cm": {"295 K": 15.3, "373 K": 20.2, "673 K": 38.3}, "at_295_K": {"mean_free_path_nm": 4.29, "current_weighted_mean_free_path_nm": 4.43}, "on_the_0_K_Fermi_surface": {"electron_phonon_coupling": 0.958, "transport_coupling": 1.33, "log_mean_phonon_meV": 22.1, "squared_plasma_energy_eV2": 87.1}}, "PBEsol": {"resistivity_uohm_cm": {"295 K": 10.7, "373 K": 14.3, "673 K": 27.7}, "at_295_K": {"mean_free_path_nm": 6.03, "current_weighted_mean_free_path_nm": 6.23}, "on_the_0_K_Fermi_surface": {"electron_phonon_coupling": 0.71, "transport_coupling": 0.94, "log_mean_phonon_meV": 25.6, "squared_plasma_energy_eV2": 86.8}}, "RPBE": {"resistivity_uohm_cm": {"295 K": 14.0, "373 K": 18.4, "673 K": 35.1}, "at_295_K": {"mean_free_path_nm": 4.82, "current_weighted_mean_free_path_nm": 4.97}, "on_the_0_K_Fermi_surface": {"electron_phonon_coupling": 0.819, "transport_coupling": 1.1, "log_mean_phonon_meV": 22.8, "squared_plasma_energy_eV2": 80.1}}, "r²SCAN with spin–orbit coupling": {"resistivity_uohm_cm": {"295 K": 16.1, "373 K": 21.2, "673 K": 40.2}, "at_295_K": {"mean_free_path_nm": 4.19, "current_weighted_mean_free_path_nm": 4.35}, "on_the_0_K_Fermi_surface": {"electron_phonon_coupling": 0.968, "transport_coupling": 1.35, "log_mean_phonon_meV": 21.9, "squared_plasma_energy_eV2": 84.5}}}, "mean_resistivity_at_295_K": {"range_across_methods_as_percent_of_their_mean": 38.0, "over_copper's_in_the_same_functional": {"r²SCAN": 9.25, "PBEsol": 6.62, "RPBE": 7.48, "r²SCAN with spin–orbit coupling": 9.71}}, "convergence_in_r²SCAN_at_295_K": {"meshes": {"electrons": [25, 25, 25], "phonons": [5, 5, 5], "scattering": [24, 24, 24]}, "compared_with": {"electrons": [35, 35, 35], "phonons": [7, 7, 7], "scattering": [34, 34, 34]}, "largest_change_of_the_resistivity_along_an_axis_percent": -0.1}, "notes_on_the_results": {"doubts": ["In RPBE the program warned that its phonons hadn't converged with their meshes."]}, "run_times": ["r²SCAN relaxation of the crystal, with a search for lower electronic states, in the DFT code (2 atoms): 30 s on 16 vCPUs (AMD EPYC).", "PBEsol relaxation of the crystal, with a search for lower electronic states, in the DFT code (2 atoms): 11 s on 32 vCPUs (AMD EPYC).", "RPBE relaxation of the crystal, with a search for lower electronic states, in the DFT code (2 atoms): 20 s on 32 vCPUs (AMD EPYC).", "r²SCAN phonons and phonon-limited resistivity, in the DFT code, 3 runs (2 atoms): 163 to 614 s each on 32 vCPUs (AMD EPYC).", "PBEsol phonons and phonon-limited resistivity, in the DFT code, 2 runs (2 atoms): 98 to 124 s each on 32 vCPUs (AMD EPYC).", "RPBE phonons and phonon-limited resistivity, in the DFT code, 2 runs (2 atoms): 69 to 89 s each on 32 vCPUs (AMD EPYC).", "r²SCAN with spin–orbit coupling phonons and phonon-limited resistivity, in the DFT code, 2 runs (2 atoms): 640 to 993 s each on 32 vCPUs (AMD EPYC)."]}